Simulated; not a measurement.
{"formula": "BaAgAs", "space_group": "P6_3/mmc", "property": "point defect", "of": {"defect": "interstitial H"}, "method": {"name": "HSE06 supercell at one k-point, with the atoms held where r²SCAN+rVV10 left them after a search in PBEsol, and corrected for its size", "program": "VASP 6.6.1, with our DFT code for the band gap and the permittivities, and pydefect 0.10.1 for the correction", "known_error": "Hydrogen's levels were 0.09 eV from measured ones on average in eight semiconductors."}, "notes": ["Charges from +1 to −1 were calculated, in a supercell of 48 atoms whose images lie 12.0 Å apart. There, at one mean-value k-point, away from Γ, VASP relaxed eleven defect structures with PBEsol, and then, with r²SCAN+rVV10, the best at each charge that the defect held. A relaxation stops, often at its first step in the second functional, once it is predicted to gain under 4 meV more in the first or 8 meV in the second, and that gain is counted. One that runs out of steps may have up to 50 meV left. The size correction (after Kumagai and Oba) uses a static permittivity of 20 to 22 by axis, from our DFT code's perturbation theory with r²SCAN. That functional gives this crystal a direct gap of only 0.41 eV, so the permittivity is a rough one, from a coarse k-mesh that avoids the points of high symmetry.", "Only its likeliest places were calculated, so a lower one may have been missed. Only the nearest neighbours are listed, so longer bonds may be left out."], "caution": "Some of these results are doubtful; see the notes after them.", "values": {"host_band_gap_eV": 0.69, "stable_charges": [1, -1], "further_charges_may_be_stable": true, "transition_levels": [{"charges": "+1/-1", "above_valence_band_eV": 0.01, "below_conduction_band_eV": 0.67}]}, "structure": {"cell": {"a": 4.607, "c": 8.91}, "sites": [["Ba", "2a", 0, 0, 0], ["Ag", "2c", "1/3", "2/3", 0.25], ["As", "2d", "1/3", "2/3", 0.75]], "relaxed_in": "r²SCAN+rVV10", "starting_structure": "a measured one from the Crystallography Open Database"}, "ground_state": {"method": "r²SCAN+rVV10", "program": "our DFT code", "energy_above_hull_meV_per_atom": 0, "magnetic_order": "none"}, "notes_on_the_results": {"notes": ["VASP then ran HSE06 on four of the defect's structures and on the perfect cell, with the atoms held. Those are the states that were stable in r²SCAN or might become so, and the hybrid hasn't tested any other charge. The valence-band top is the perfect cell's highest level, moved by r²SCAN's step from its k-point to the true top, and the gap of 0.7 eV is HSE06's by our DFT code.", "As the Fermi level rises through the gap, the defect's charge goes from +1 to −1. (+1/−1) lies 0.01 eV above the valence-band top and 0.67 eV below the conduction-band bottom. It takes more than one electron at once, but there the charge 0 lies 0.01 eV higher by a hydrogen-like estimate, so near that a negative U isn't shown.", "Counting from the valence-band top, the study from r²SCAN+rVV10's energies, in the same gap, has (0/−1) shallow, under 0.01 eV from the valence-band top by a hydrogen-like model.", "At a charge of +1, it has 1 As at 1.56 Å. At a charge of −1, it has 1 Ag at 1.83 Å and 3 Ba at 2.58 Å.", "A charge of 0 came out stable in r²SCAN, and here its energy is only an estimate, so the level that skips it may be false.", "The level (+1/−1) lies so near the valence-band top that the charge +1 may not be stable.", "The remaining notes are on the crystal's structure and ground state.", "In r²SCAN+rVV10, a gap as narrow as this crystal's is often half the real one, or less."]}, "run_times": {"this_property": ["Our DFT code, r²SCAN single point, 2 runs (6 atoms): 6 s (75 k-points) and 8 s (320 k-points) on 4 vCPUs (AMD EPYC).", "Our DFT code, r²SCAN single point with band energies, 2 runs (6 atoms, 196 k-points): 8 s (bands at 3 k-points) and 19 s (bands at 76 k-points) on 4 vCPUs (AMD EPYC).", "Our DFT code, HSE06 single point (6 atoms, 108 k-points): 23 s on 16 vCPUs (Intel Xeon).", "Our DFT code, r²SCAN single point with band energies (6 atoms, 196 k-points, bands at 4 k-points): 10 s on 4 vCPUs (Intel Xeon).", "Our DFT code, r²SCAN DFPT permittivity and Born charges with their ground state (6 atoms, 75 k-points): 5.0 min on 4 vCPUs (Intel Xeon).", "Our DFT code, r²SCAN DFPT Γ-point phonons with their ground state (6 atoms, 75 k-points): 16 min on 4 vCPUs (Intel Xeon).", "pydefect, finite-size charge corrections, 13 runs: 2 to 3 s each on 4 vCPUs, summing to 30 s.", "Its runs, timed or not, include those on the perfect crystal, and the semilocal search for the defect's structures."]}}